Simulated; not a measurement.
{"title": "Diffusion of Hf through Al, by vacancies", "series": ["Guests in Al, on the host's site", "Hf in elemental metals, on the host's site"], "method": "Plane-wave PAW DFT in our DFT code, in a neutral periodic cell of the ideal crystal, of fixed size, at 0 K, with no zero-point energy or spin–orbit coupling. The learned potential PET-MAD-S 1.6 proposed starting structures, and gives none of the values. r²SCAN relaxed them with quicker settings: a 2×2×2 k-mesh, a smearing of 0.2 eV, coarser grids, larger cores for a host's late metals, and plane waves that fade out around 390 eV. r²SCAN's energies are single points at those structures, on a 9×9×9 mesh (interpolated from a coarser one) with that cutoff at 390 eV and a search for lower electronic and magnetic states, and are extrapolated from a smearing of 0.1 eV to none. PBEsol, RPBE and optB86b-vdW gave single points on the coarse mesh, with spin only where r²SCAN has moments and with those structures stretched to each one's own lattice, and take r²SCAN's correction for the mesh.", "search": "The potential found 3 forms and tried 24 paths between them. r²SCAN then made 4 relaxations, screened the saddles that could matter by single points, and made 2 climbing-image elastic bands, from bent starts. No saddle's vibrations were calculated. The search allows one vacancy, within 5.1 Å of the guest, and at most one host atom on a wrong site, so it leaves out clusters of vacancies. This is diffusion through the perfect lattice, while in a real film grain boundaries are often much faster.", "definitions": "The migration barrier is the highest saddle of the lowest path found on which the guest can travel without end, over the defect's lowest form. The pair has to travel as a whole, so the vacancy must also get round the guest, or leave it and come back. A binding energy is positive where the two attract. The activation energies are the highest saddle over the lone guest on its site, with and without the cost of making the vacancy, and hold at low temperature while few guests are paired. But where a vacancy costs less than the binding energy, most guests on these sites are paired in equilibrium, so the one with equilibrium vacancies counts from the pair, and equals the migration barrier. Clusters aren't allowed for. A guest that prefers another sort of site has to pay that difference too. A removed host atom joins the host. A relaxation volume is by how much the defect would swell a free crystal, and directions are on the conventional cell's three axes.", "known_errors": "Against measurements, the main method's activation energies were 7% off on average (0.23 eV, and at worst 32% too low, for Pt in Pt) for self-diffusion in 9 metals, and 6% off on average (0.22 eV, and at worst 17% too high, for Al in Zr) for 14 solutes in Ni, W, Ti and Zr. Differences between guests in one host were off by 0.28 eV, which is 74% of their mean size, and 10 of the 11 over 0.3 eV had the right sign. That misses our mark for the differences. The barrier wasn't checked apart from the other terms. In tests, a final mesh 1.6 times as dense moved 9 barriers by 0.01 eV on average (0.4% of their size, and 0.03 eV at most), and 21 vacancies' formation energies by 0.03 eV on average (1.4% of their size, and 0.13 eV at most). Cells of twice the size moved 14 barriers by 0.09 eV on average (3.0% of their size, and 0.39 eV at most), and 12 vacancies' formation energies by 0.07 eV on average (2.3% of their size, and 0.29 eV at most). VASP in our DFT code's place moved 7 barriers by 0.01 eV on average (0.3% of their size, and 0.02 eV at most), and 4 vacancies' formation energies by 0.01 eV on average (0.3% of their size, and 0.02 eV at most). The search can miss a lower path or form. Of 53 routes that a test searched again, twice as hard and with other potentials, 4 ended with a saddle or a resting form over 0.1 eV lower, and 2 with one that much higher, by up to 23% of the barrier. Binding energies are less sure in proportion. The denser mesh moved 7 of them by 0.03 eV on average (9% of their size, and 0.06 eV at most), and the larger cells moved 10 by 0.04 eV (10%, and 0.14 eV at most).", "host": {"name": "Al", "structure": "face-centred cubic", "space_group": "Fm-3m (225)", "r²SCAN lattice constants, Å": [3.995, 3.995, 3.995], "r²SCAN bulk modulus, GPa": 91, "supercell": "108 sites, at least 11.98 Å from their images"}, "values": {"migration barrier, eV": {"r²SCAN": 1.55, "PBEsol": 1.42, "RPBE": 1.33, "optB86b-vdW": 1.38}, "vacancy's formation energy, eV": {"r²SCAN": 0.73, "PBEsol": 0.69, "RPBE": 0.55, "optB86b-vdW": 0.52}, "activation energy with equilibrium vacancies, eV": {"r²SCAN": 2.16, "PBEsol": 2.01, "RPBE": 1.78, "optB86b-vdW": 1.81}, "binding energy of the lowest pair, eV": {"r²SCAN": 0.12, "PBEsol": 0.1, "RPBE": 0.09, "optB86b-vdW": 0.09}, "activation energy at a fixed concentration of vacancies, eV": {"r²SCAN": 1.43, "PBEsol": 1.32, "RPBE": 1.23, "optB86b-vdW": 1.29}, "r²SCAN binding energy of a pair 4.89 Å apart, eV": -0.02, "the path's highest hop that moves the guest": {"in which": "the guest moves 2.61 Å", "its top over the lowest pair, eV": {"r²SCAN": 1.55, "PBEsol": 1.42, "RPBE": 1.33, "optB86b-vdW": 1.38}}, "directions": "That barrier is for travel in all three dimensions.", "agreement": "r²SCAN, PBEsol, RPBE and optB86b-vdW put the migration barrier from 1.33 to 1.55 eV, a spread of 14% of r²SCAN's value."}, "rates": {"about": "Each is log₁₀ of a rate in s⁻¹, as ν exp(−E/kT) with that functional's energy. ν is 2.3 THz, the frequency in a sine-shaped well of the limiting hop's r²SCAN height, length and mass. That leaves out the entropy and the number of equivalent hops, which can add two or more decades, and an error of 0.1 eV is 0.75 decades at 400 °C.", "one pair's passages over the highest saddle": {"100 °C": {"r²SCAN": -8.6, "PBEsol": -6.8, "RPBE": -5.6, "optB86b-vdW": -6.3}, "400 °C": {"r²SCAN": 0.8, "PBEsol": 1.7, "RPBE": 2.4, "optB86b-vdW": 2.0}, "800 °C": {"r²SCAN": 5.1, "PBEsol": 5.7, "RPBE": 6.1, "optB86b-vdW": 5.9}}, "one guest atom's, with equilibrium vacancies": {"100 °C": {"r²SCAN": -16.9, "PBEsol": -14.8, "RPBE": -11.7, "optB86b-vdW": -12.2}, "400 °C": {"r²SCAN": -3.8, "PBEsol": -2.7, "RPBE": -1.0, "optB86b-vdW": -1.2}, "800 °C": {"r²SCAN": 2.2, "PBEsol": 2.9, "RPBE": 4.0, "optB86b-vdW": 3.8}}}, "the lowest form, in r²SCAN": {"form": "The guest is on a site of Al, 0.02 Å from its centre. Empty site: Al (4.0 Å from the guest).", "guest's nearest atoms' distances, Å": {"Al": [2.85, 2.85, 2.85, 2.85, 2.85, 2.85, 2.85, 2.85, 2.86, 2.86, 2.86, 2.86]}, "guest's moment, μB": 0.0, "relaxation volume, Å³": 3.2, "atoms around the guest (x y z from it, Å)": "Al -2.00 0.00 2.03; Al 0.00 -2.00 2.03; Al 0.00 2.00 2.03; Al 2.00 0.00 2.03; Al -2.02 2.02 -0.02; Al 2.02 2.02 -0.02; Al -2.02 -2.02 -0.02; Al 2.02 -2.02 -0.02; Al -2.01 0.00 -2.04; Al 0.00 2.01 -2.04; Al 0.00 -2.01 -2.04; Al 2.01 0.00 -2.04"}, "the highest saddle, in r²SCAN": {"on a hop in which": "the guest moves 2.61 Å", "guest's nearest atoms' distances, Å": {"Al": [2.71, 2.71, 2.71, 2.71, 3.05, 3.05, 3.07, 3.07]}, "guest's moment, μB": 0.0, "relaxation volume, Å³": 1.8, "atoms around the guest (x y z from it, Å)": "Al -1.06 -2.25 1.06; Al -1.06 2.26 1.06; Al 1.07 -2.25 -1.07; Al 1.07 2.25 -1.07; Al -0.97 0.00 2.90; Al -2.90 0.00 0.97; Al 0.98 0.00 -2.91; Al 2.91 0.00 -0.98"}, "path": {"about": "Energies here are r²SCAN's with the quicker settings, over form A, which is the lowest with the final ones. These hops can be repeated without end, and each round advances the guest by 1.41 Å along [1 1 0] on average.", "forms": {"A": {"energy, eV": 0.0, "form": "The guest is on a site of Al, 0.02 Å from its centre. Empty site: Al (4.0 Å from the guest)."}, "B": {"energy, eV": 0.3, "form": "The guest is on a site of Al, 0.11 Å from its centre. Empty site: Al (2.7 Å from the guest)."}}, "hops": [{"from": "A", "to": "B", "in which": "an atom of Al moves 2.68 Å", "top, eV": 0.8}, {"from": "B", "to": "B", "in which": "the guest moves 2.61 Å", "top, eV": 1.63}, {"from": "B", "to": "A", "in which": "an atom of Al moves 2.68 Å", "top, eV": 0.8}]}, "run_times": ["r²SCAN relaxation of the perfect supercell, in our DFT code (108 atoms): 19 s on 16 vCPUs (AMD EPYC).", "r²SCAN single points at the full cutoff, on the fine mesh with a search for lower electronic states, and on the coarse mesh, in our DFT code, 6 runs (107 to 108 atoms): 16 to 32 s each on one H100.", "single points in PBEsol, RPBE, optB86b-vdW, in our DFT code, 4 runs (107 to 108 atoms): 7 to 19 s each on one H100.", "relaxations of a reference crystal or molecule in each functional, in our DFT code, 4 runs (1 to 2 atoms): 5 to 22 s each on 8 vCPUs (AMD EPYC, Intel Xeon).", "a search for forms and paths with the learned potential PET-MAD-S 1.6, which only proposes structures (107 atoms): 436 s on 8 vCPUs (Intel Xeon).", "a stretch of the search for the lowest path, which is many r²SCAN relaxations and elastic bands, in our DFT code (107 atoms): 26 s on one H100.", "a search for single sites' forms with the learned potential PET-MAD-S 1.6, which only proposes structures, 2 runs (107 to 108 atoms): 110 to 176 s each on 4 vCPUs (AMD EPYC).", "r²SCAN relaxations of one site, in our DFT code, 2 runs (107 to 108 atoms): 16 to 25 s each on 8 vCPUs (AMD EPYC, AMD EPYC 9755)."]}